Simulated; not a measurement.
{"formula": "RbK2CrO4", "space_group": "Fmm2", "property": "band gap", "method": {"name": "HSE06, without phonons or spin–orbit coupling", "program": "dft", "known_error": "In our tests on 44 magnetic insulators of 3d metals, HSE06 missed the measured gap, mostly an edge of absorption, by 0.7 eV on average, and was usually too wide."}, "notes": ["Whether the gap is direct is judged in the zone of the magnetic cell, which is twice as large as the crystal's primitive cell and folds its bands.", "The remaining notes are on the crystal's structure and ground state.", "r²SCAN+U can choose the wrong magnetic order, or give one to a crystal that really has none."], "caution": "The crystal's structure or ground state is in some doubt; see the notes after the results.", "structure": {"cell": {"a": 8.288, "b": 9.815, "c": 7.213}, "sites": [["Rb", "4a", 0, 0, 0], ["K", "8b", 0.25, 0.25, 0.1963], ["Cr", "4a", 0, 0, 0.5066], ["O", "8c", 0, 0.1515, 0.3885], ["O", "8d", 0.1674, 0, 0.6431]], "relaxed_in": "r²SCAN+U (U = 1 eV on Cr)", "starting_structure": "a calculated one from the Alexandria database"}, "values": {"band_gap_eV": 2.48, "gap_type": "indirect", "least_direct_gap_eV": 2.63, "sizes_of_the_largest_moments_within_atomic_spheres_μB": {"Cr": 0.78}}, "ground_state": {"method": "r²SCAN+U", "program": "dft", "energy_above_hull_meV_per_atom": 38, "band_gap_eV": 0.7, "magnetic_order": "antiferromagnetic", "kind_of_order_is_decided_in_this_method": false}, "notes_on_the_results": {"notes": ["The remaining notes are on the crystal's structure and ground state.", "The magnetic order is undecided, since the lowest states are too close to rank with confidence.", "The gap depends on the order: in r²SCAN+U and on the same k-points, another state, with a net moment of 1.0 μB per formula unit, has a gap that is 0.14 eV narrower."]}, "run_times": {"this_property": ["HSE06 single point with band energies (16 atoms, 32 k-points, bands at 2 k-points, spin-polarised): 50 s on 16 vCPUs (Intel Xeon)."]}}